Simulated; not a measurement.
{"formula": "Cs2Au2SeS", "space_group": "Amm2", "property": "relaxed structure and formation energy", "method": {"name": "r²SCAN+rVV10", "program": "our DFT code"}, "notes": ["A learned potential took the relaxation's first steps, and DFT finished it. No distortion of lower symmetry was looked for, except any that an order of spins or orbitals brings, so the crystal may be unstable against one.", "The values with spin–orbit coupling rest on a further run, with no atom moved. All the others leave it out. In our tests on six compounds, our DFT code and VASP differed by 0.01 eV per atom on average in the coupling's effect on the formation energy.", "The hull is built from a list of measured and predicted phases of these elements, in the same method. Most of those were relaxed by a learned potential and then loosely by DFT, which in a few left the potential's cell as it was.", "In our tests the cohesive energies of 22 transition metals missed by 0.4 eV per atom on average, and a compound carries its elements' errors in proportion.", "A label such as Cs1 counts that element's sites, in the structure's order.", "The formation energy is relative to bcc Cs, fcc Au, trigonal Se and orthorhombic S₈.", "Our list of phases has no other structure of this formula, so none was compared.", "The gap in r²SCAN+rVV10 is typically 20 to 30% too narrow, by our tests.", "With spin–orbit coupling a gap in r²SCAN+rVV10 is usually too narrow, so it needn't be nearer the real one than the gap without."], "values": {"formation_energy_eV_per_atom": -0.872, "energy_above_hull_meV_per_atom": 1, "cohesive_energy_eV_per_atom": 3.37, "band_gap_eV": 2.09, "gap_is_direct": false, "least_direct_gap_eV": 2.3, "density_g_per_cm3": 6.35, "volume_Å3_per_atom": 33.57, "magnetic_order": "none", "formation_energy_with_spin_orbit_eV_per_atom": -0.859, "band_gap_with_spin_orbit_eV": 1.96, "least_direct_gap_with_spin_orbit_eV": 2.21, "dimensions_of_bonding": 3, "is_polar": true, "nearest_neighbours_Å": {"Au–S": 2.32, "Au–Se": 2.43, "Cs–S": 3.56, "Cs–Se": 3.56}, "neighbours": {"Cs1": "3 Se (2 at 3.56 and 1 at 3.67 Å), 2 Au at 3.59 Å and 2 S at 3.69 Å", "Cs2": "3 S (2 at 3.56 and 1 at 3.64 Å), 2 Au at 3.64 Å and 2 Se at 3.70 Å", "Au": "1 S at 2.32 Å and 1 Se at 2.43 Å (S–Au–Se 180°)", "Se": "2 Au at 2.43 Å (91° apart) and 5 Cs (2 at 3.56, 1 at 3.67 and 2 at 3.70 Å) [distorted SeAu₂Cs₅ pentagonal bipyramid]", "S": "2 Au at 2.32 Å (90° apart) and 5 Cs (2 at 3.56, 1 at 3.64 and 2 at 3.69 Å) [distorted SAu₂Cs₅ pentagonal bipyramid]"}, "shortest_distances_of_other_pairs_Å": {"Au–Au": 3.27, "Cs–Cs": 3.99}, "lowest_mixture_of_other_formulas": [{"formula": "CsAuS", "space_group": "Cmcm", "share_of_atoms": 0.5, "formation_energy_eV_per_atom": -0.89, "structure_is_from": "the Materials Project"}, {"formula": "CsAuSe", "space_group": "Cmcm", "share_of_atoms": 0.5, "formation_energy_eV_per_atom": -0.857, "structure_is_from": "the Materials Project"}], "energy_above_that_mixture_meV_per_atom": 1}, "structure": {"cell": {"a": 6.732, "b": 7.015, "c": 8.53}, "sites": [["Cs", "2a", 0, 0, 0], ["Cs", "2b", 0.5, 0, 0.2503], ["Au", "4c", 0.257, 0, 0.6315], ["Se", "2a", 0, 0, 0.4307], ["S", "2b", 0.5, 0, 0.8241]], "relaxed_in": "r²SCAN+rVV10", "before_relaxation": {"source": "a calculated one from the Open Quantum Materials Database", "space_group": "Amm2", "cell": {"a": 7.15, "b": 7.208, "c": 8.653}, "sites": [["Cs", "2a", 0, 0, 0], ["Cs", "2b", 0.5, 0, 0.2568], ["Au", "4c", 0.2571, 0, 0.6342], ["Se", "2a", 0, 0, 0.4447], ["S", "2b", 0.5, 0, 0.8153]]}}, "notes_on_the_results": {"notes": ["The relaxed crystal is itself among the listed phases, one from OQMD.", "No moments survive from a start with parallel spins.", "The band gap is indirect, from the zone-boundary point k = (0, 0, 1) to a point near k = (0, 0, 0.11). The least direct gap lies at the zone-boundary point k = (0, 0, 1). Here k is in the reciprocal axes of the conventional cell."], "on_the_method": {"known_error": "On compounds with a large volume per atom in our tests, it missed measured formation enthalpies by 0.06 eV per atom and volumes by 1.7% on average. Its competing phases and elements may have used any of our builds. Put on one zero, their energies agreed within 0.13 meV per atom in nine of ten, but about one magnetic run in fifty ended in another state."}}, "run_times": {"relaxation_and_ground_state": ["The learned potential PET-MAD, first guess at the structure, which DFT may not use (6 atoms): 14 s on 4 vCPUs (Intel Xeon).", "Our DFT code, r²SCAN+rVV10 single point, 3 runs (6 atoms): from 13 s (32 k-points) to 28 s (192 k-points) on 4 vCPUs, summing to 56 s.", "Our DFT code, r²SCAN+rVV10 relaxation (6 atoms, 48 k-points, 7 steps): 39 s on 4 vCPUs (Intel Xeon).", "Our DFT code, r²SCAN+rVV10 single point with band energies, 3 runs (6 atoms, 48 k-points): from 8 s (bands at 10 k-points) to 18 s (bands at 70 k-points) on 4 vCPUs (Intel Xeon), summing to 35 s.", "Our DFT code, r²SCAN+rVV10+SOC single point with band energies (6 atoms, 32 k-points, bands at 12 k-points): 20 s on 4 vCPUs (Intel Xeon).", "Our DFT code, r²SCAN+rVV10+SOC single point with band energies (6 atoms, 32 k-points, with a search for the band edges over many further k-points): 9 s on 16 vCPUs (AMD EPYC).", "Together these used 13 vCPU-minutes."]}}